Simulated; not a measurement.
{"formula": "RbMnPaSe3", "space_group": "Cmcm", "property": "relaxed structure and formation energy", "method": {"name": "r²SCAN+rVV10", "program": "dft", "known_error": "On compounds of Pa to Cm in our tests, with or without rVV10, it missed over 50 measured formation enthalpies by 0.07 to 0.08 eV per atom and 147 volumes by 2.2% on average. Its competing phases and elements may have used any of our builds. Put on one zero, their energies agreed within 0.13 meV per atom in nine of ten, but about one magnetic run in fifty ended in another state."}, "notes": ["A learned potential took the relaxation's first steps, and DFT finished it. No distortion of lower symmetry was looked for, except any that an order of spins or orbitals brings, so the crystal may be unstable against one.", "The hull is built from a list of measured and predicted phases of these elements, in the same method. Most of those were relaxed by a learned potential and then loosely by DFT, which in a few left the potential's cell as it was.", "In our tests the cohesive energies of 22 transition metals missed by 0.4 eV per atom on average, and a compound carries its elements' errors in proportion.", "In our tests the cohesive energies of Th to Cm missed by up to 1 eV per atom.", "A label such as Se1 counts that element's sites, in the structure's order.", "Our list of phases has no other structure of this formula, so none was compared.", "Few compounds of Pa have been made, so a missing competing phase is likelier than usual.", "A partly filled 5f shell has several states in r²SCAN, and a calculation can end in one that is up to 0.1 eV per atom above the lowest, with another gap and another ranking of the magnetic orders.", "The moments on protactinium are the spins alone, without the orbital moment, which opposes the spin and is usually as large or larger. The real moments on protactinium, and their order, may be quite different, or they may vanish.", "Protactinium has no stable isotope, so this crystal is radioactive.", "r²SCAN+rVV10 can give a metal moments that are too large, or that the real one lacks, and can choose the wrong order."], "caution": "Some of these results are doubtful; see the notes after them.", "structure": {"cell": {"a": 4.214, "b": 14.942, "c": 10.84}, "sites": [["Rb", "4c", 0, 0.2591, 0.25], ["Mn", "4c", 0, 0.5343, 0.25], ["Pa", "4a", 0, 0, 0], ["Se", "4c", 0, 0.9397, 0.25], ["Se", "8f", 0, 0.3731, 0.5576]], "relaxed_in": "r²SCAN+rVV10", "before_relaxation": {"source": "a calculated one from the Alexandria database", "space_group": "Cmcm", "cell": {"a": 4.154, "b": 15.576, "c": 10.747}, "sites": [["Rb", "4c", 0, 0.2574, 0.25], ["Mn", "4c", 0, 0.5319, 0.25], ["Pa", "4a", 0, 0, 0], ["Se", "4c", 0, 0.9391, 0.25], ["Se", "8f", 0, 0.3782, 0.5584]]}}, "values": {"formation_energy_eV_per_atom": -1.386, "energy_above_hull_meV_per_atom": 16, "cohesive_energy_eV_per_atom": 4.6, "band_gap_eV": 0.0, "states_at_fermi_level_per_eV_per_atom": 0.14, "unenhanced_sommerfeld_coefficient_mJ_per_K2_per_mol_of_atoms": 0.32, "density_g_per_cm3": 5.92, "volume_Å3_per_atom": 28.44, "magnetic_order": "ferrimagnetic", "kind_of_order_is_decided_in_this_method": false, "net_moment_μB_per_formula_unit": 3.0, "formation_energy_with_spin_orbit_eV_per_atom": -1.383, "band_gap_with_spin_orbit_eV": 0.0, "states_at_fermi_level_with_spin_orbit_per_eV_per_atom": null, "dimensions_of_bonding": 3, "is_polar": false, "nearest_neighbours_Å": {"Mn–Se": 2.5, "Pa–Se": 2.86, "Rb–Se": 3.42}, "neighbours": {"Rb": "8 Se (2 at 3.42, 4 at 3.56 and 2 at 3.75 Å)", "Mn": "4 Se (2 at 2.50 and 2 at 2.54 Å) and 4 Pa at 3.47 Å [MnSe₄ tetrahedron]", "Pa": "6 Se (2 at 2.86 and 4 at 2.90 Å) and 4 Mn at 3.47 Å [PaSe₆ octahedron, angles 87 to 93°]", "Se1": "2 Mn at 2.54 Å (112° apart), 2 Pa at 2.86 Å and 2 Rb at 3.42 Å", "Se2": "1 Mn at 2.50 Å, 2 Pa at 2.90 Å and 3 Rb (2 at 3.56 and 1 at 3.75 Å)"}, "shortest_distances_of_other_pairs_Å": {"Rb–Mn": 3.97}, "lowest_mixture_of_other_formulas": [{"formula": "Rb2Pa2Se5", "space_group": "Cmce", "share_of_atoms": 0.441, "formation_energy_eV_per_atom": -1.65, "structure_is_from": "Alexandria"}, {"formula": "Rb2Mn3Se4", "space_group": "Ibam", "share_of_atoms": 0.309, "formation_energy_eV_per_atom": -1.199, "structure_is_from": "the Materials Project"}, {"formula": "Pa7Se12", "space_group": "P-6", "share_of_atoms": 0.186, "formation_energy_eV_per_atom": -1.629, "structure_is_by_analogy": true}, {"formula": "Mn", "share_of_atoms": 0.064}], "energy_above_that_mixture_meV_per_atom": 16}, "notes_on_the_results": {"notes": ["The values with spin–orbit coupling rest on a further run, with no atom moved and the spins started along c. All the others leave it out. With Pa to Cm we haven't tested the coupling's effect on the formation energy against measurement, and it can differ much between functionals and between programs. The states vary steeply with energy near the Fermi level, so their average can be far from the density at that level itself.", "The states at the Fermi level are averaged over about 0.1 eV. Its bands overlap so little that this average may be what gives it most of them, so they and the Sommerfeld coefficient are only rough.", "Through its 4 Se, Mn shares edges with 4 Pa, and corners with 2 Mn (Mn–Se–Mn 112°). Through its 6 Se, Pa shares edges with 4 Mn and 2 Pa, and corners with 2 Pa (Pa–Se–Pa 143°). That count leaves out Rb.", "The formation energy is relative to bcc Rb, antiferromagnetic δ-Mn (lower in r²SCAN+rVV10 than its usual form), tetragonal Pa and trigonal Se.", "The magnetic order is undecided, since the lowest states are too close to rank with confidence.", "It has no gap, as the valence and conduction bands overlap, by at least 0.05 eV. r²SCAN puts the filled 5f levels of protactinium too high and the empty ones too low, which can close a gap, and then makes its magnetic order unreliable.", "With spin–orbit coupling it has no gap, as the valence and conduction bands, of both spins together, overlap by at least 0.02 eV. Without it there is none, as they overlap by at least 0.05 eV. The two overlaps come from different k-points, so a change in them needn't all be the coupling's.", "Its bands, in r²SCAN+rVV10, touch or overlap only slightly, and that functional can close a real gap."]}, "run_times": {"relaxation_and_ground_state": ["The learned potential PET-OMat, first guess at the structure, which DFT may not use (12 atoms): 13 s on 4 vCPUs (Intel Xeon).", "r²SCAN+rVV10 single point (12 atoms, 48 k-points, spin-polarised): 1.9 min on 4 vCPUs (Intel Xeon).", "r²SCAN+rVV10 relaxation (12 atoms, 120 k-points, spin-polarised, 6 steps): 19 s on 16 vCPUs (AMD EPYC).", "r²SCAN+rVV10 single point, 15 runs (spin-polarised): from 13 s (12 atoms, 120 k-points, light settings) to 2.7 min (24 atoms, 90 k-points, light settings) on 16 vCPUs, summing to 11 min.", "r²SCAN+rVV10 single point with band energies, 4 runs (12 atoms, 288 k-points, spin-polarised): from 27 s (bands at 8 k-points) to 48 s (bands at 152 k-points) on 16 vCPUs (Intel Xeon), summing to 2.6 min.", "r²SCAN+rVV10 single point with density of states (12 atoms, 81 k-points, 648-point k-mesh for the density of states, spin-polarised): 1.9 min on 16 vCPUs (Intel Xeon).", "r²SCAN+rVV10+SOC single point with density of states (12 atoms, 81 k-points, 648-point k-mesh for the density of states): 13 min on 16 vCPUs (Intel Xeon).", "r²SCAN+rVV10+SOC single point with band energies (12 atoms, 81 k-points, bands at 15 k-points): 59 s on 16 vCPUs (Intel Xeon).", "Together these used 8.1 vCPU-hours."]}}